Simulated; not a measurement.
{"formula": "GdCoC2", "space_group": "Amm2", "property": "relaxed structure and formation energy", "method": {"name": "r²SCAN", "program": "dft", "known_error": "On alloys and other crystals with few anions or none in our tests, it missed measured formation enthalpies by 0.05 eV per atom and volumes by 1.5% on average. Its competing phases and elements may have used one too. Put on one zero, their energies agreed within 0.13 meV per atom in nine of ten, but about one magnetic run in fifty ended in another state."}, "notes": ["A learned potential took the relaxation's first steps, and DFT finished it. No distortion of lower symmetry was looked for, except any that an order of spins or orbitals brings, so the crystal may be unstable against one.", "The hull is built from a list of measured and predicted phases of these elements, in the same method. Most of those were relaxed by a learned potential and then loosely by DFT, which in a few left the potential's cell as it was.", "In our tests the cohesive energies of 22 transition metals missed by 0.4 eV per atom on average, and a compound carries its elements' errors in proportion.", "The states at the Fermi level are averaged over about 0.1 eV.", "A real form can lie above another if it is made at high pressure or temperature. DFT can also misrank two forms, as r²SCAN puts rutile above anatase, and hcp Co above bcc.", "r²SCAN puts the magnetic metals Cr, Fe and Co too low in energy beside many of their compounds, so one that has been made can seem unstable, most of all where that element is among its competing phases. In our tests, the formation energies of CoSb, Co₂P, Zr₂Co, HfCo₂, FeGe, FeSi and Cr₃Si lay about 0.1 to 0.2 eV per atom above measured ones, but those of Pt's alloys with Cr or Fe (CrPt₃, FePt, FePt₃ and Fe₃Pt) lay about as far below.", "r²SCAN can choose the wrong magnetic order in a metal."], "caution": "Some of these results are doubtful; see the notes after them.", "values": {"formation_energy_eV_per_atom": -0.332, "energy_above_hull_meV_per_atom": 14, "cohesive_energy_eV_per_atom": 6.33, "band_gap_eV": 0.0, "states_at_fermi_level_per_eV_per_atom": 0.32, "unenhanced_sommerfeld_coefficient_mJ_per_K2_per_mol_of_atoms": 0.75, "density_g_per_cm3": 8.15, "volume_Å3_per_atom": 12.24, "magnetic_order": "ferromagnetic", "kind_of_order_is_decided_in_this_method": false, "net_moment_μB_per_formula_unit": 6.98, "dimensions_of_bonding": 3, "is_polar": true, "nearest_neighbours_Å": {"C–C": 1.37, "Co–C": 1.94, "Gd–C": 2.66}, "neighbours": {"Gd": "8 C (4 at 2.66 and 4 at 2.68 Å) and 6 Co (2 at 2.94 and 4 at 2.97 Å)", "Co": "4 C (2 at 1.94 and 2 at 1.97 Å) and 6 Gd (2 at 2.94 and 4 at 2.97 Å)", "C": "1 C at 1.37 Å, 2 Co at 1.94 and 1.97 Å and 4 Gd (2 at 2.66 and 2 at 2.68 Å)"}, "shortest_distances_of_other_pairs_Å": {"Gd–Gd": 3.65, "Co–Co": 3.65}, "lowest_mixture_of_other_formulas": [{"formula": "GdC2", "space_group": "Immm", "share_of_atoms": 0.75, "formation_energy_eV_per_atom": -0.339, "structure_is_from": "our own calculations"}, {"formula": "Co", "share_of_atoms": 0.25}], "energy_above_that_mixture_meV_per_atom": -78}, "structure": {"cell": {"a": 3.645, "b": 4.481, "c": 5.994}, "sites": [["Gd", "2a", 0, 0, 0], ["Co", "2b", 0.5, 0, 0.3851], ["C", "4e", 0.5, 0.1534, 0.6924]], "relaxed_in": "r²SCAN", "before_relaxation": {"source": "a calculated one from the Materials Project", "space_group": "Amm2", "cell": {"a": 3.643, "b": 4.484, "c": 6.004}, "sites": [["Gd", "2a", 0, 0, 0], ["Co", "2b", 0.5, 0, 0.3844], ["C", "4e", 0.5, 0.1533, 0.6925]]}}, "measured": ["The measured effective moment of the f ion is 8 μB, at high temperatures, from a Curie–Weiss fit, on a polycrystal (Meng et al., RSC Advances, 2016)."], "notes_on_the_results": {"notes": ["Through its 8 C, Gd shares faces with 2 Gd, edges with 4 Gd and 8 Co, and corners with 8 Gd. Through its 4 C, Co shares edges with 8 Gd, and corners with 4 Co (Co–C–Co 147°).", "The formation energy is relative to ferromagnetic hcp Gd, ferromagnetic fcc Co (lower in r²SCAN than its usual form) and graphite.", "The crystal lies 14 meV per atom above another structure of this formula, one built by analogy with a form of SmCoC₂, in space group Cc. That structure has a formation energy of −0.346 eV per atom and 12.2 Å³ per atom, and is listed with 8 atoms in its primitive cell. On its own mesh of k-points, that structure's gap is zero in r²SCAN.", "The relaxed crystal is itself among the listed phases, one from the Materials Project, and the Materials Project or the COD lists a sample in its space group.", "The magnetic order is undecided, since the lowest states are too close to rank with confidence."]}, "run_times": {"relaxation_and_ground_state": ["r²SCAN single point, 6 runs (spin-polarised): from 9 s (4 atoms, 180 k-points) to 26 s (8 atoms, 486 k-points, light settings) on 4 vCPUs (AMD EPYC), summing to 1.9 min.", "r²SCAN single point, 7 runs (spin-polarised): from 12 s (8 atoms, 576 k-points, light settings) to 52 s (16 atoms, 1,080 k-points) on 16 vCPUs (AMD EPYC), summing to 2.6 min.", "r²SCAN relaxation, 4 runs (spin-polarised): from 13 s (4 atoms, 800 k-points, 6 steps) to 92 s (16 atoms, 1,080 k-points, 4 steps) on 16 vCPUs (AMD EPYC), summing to 3.0 min.", "r²SCAN single point with band energies (4 atoms, 4,320 k-points, bands at 662 k-points, spin-polarised): 29 s on 16 vCPUs (AMD EPYC).", "Together these used 1.8 vCPU-hours."]}}